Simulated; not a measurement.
{"formula": "Cu3Au", "space_group": "Pm-3m", "property": "relaxed structure and ground state", "method": {"name": "revPBE", "program": "dft", "in_general": "The crystal is relaxed with density functional theory in a plane-wave PAW code, using revPBE, a GGA functional, with spin. DFT starts from a learned potential's guess (PET-MAD or PET-OMat) where that lies near the starting structure, and from the starting structure too where the guess goes far. A few collinear magnetic orders are tried wherever a moment survives, and the relaxation keeps the starting symmetry unless such an order lowers it. All this is at 0 K, for perfectly ordered crystals, without zero-point energy, spin–orbit coupling, a Hubbard U or long-range dispersion forces."}, "values": {"volume_Å3_per_atom": 13.82, "density_g_per_cm3": 11.64, "formation_energy_eV_per_atom": -0.042, "band_gap_eV": 0.0, "magnetic_order": "none"}, "structure": {"cell": {"a": 3.81}, "sites": [["Cu", "3c", 0, 0.5, 0.5], ["Au", "1a", 0, 0, 0]], "relaxed_in": "revPBE", "starting_structure": "a measured one from the Crystallography Open Database", "before_relaxation": {"space_group": "Pm-3m", "cell": {"a": 3.74}, "sites": [["Cu", "3c", 0, 0.5, 0.5], ["Au", "1a", 0, 0, 0]]}}, "measured": ["Measured at an unlisted temperature: a = 3.740 Å (Crystal Structures, page 89, 1973; COD 9013496). The relaxed volume is 5.7% larger."], "notes_on_the_results": {"notes": ["Relaxed Cu₃Au: space group Pm-3m, 4 atoms in the primitive cell, 13.82 Å³ per atom, 11.64 g/cm³", "Neighbours: Cu has 8 Cu at 2.69 Å and 4 Au at 2.69 Å [cuboctahedron]. Au has 12 Cu at 2.69 Å [cuboctahedron]. The shortest Au–Au distance is 3.81 Å.", "Formation energy: −0.042 eV per atom, from fcc Cu (space group Fm-3m) and fcc Au (space group Fm-3m).", "Magnetism: no moments. No lower state came from starting with parallel spins.", "Band gap (revPBE): none, so it is a metal. The density of states at the Fermi level, averaged over about 0.1 eV, is 0.29 per eV per atom."]}, "run_times": {"this_calculation": ["revPBE single point, 4 runs (4 atoms): from 1 s (9×9×9 k-mesh, light settings) to 3 s (9×9×9 k-mesh, spin-polarised, light settings) on 4 vCPUs (AMD EPYC), summing to 9 s.", "revPBE relaxation, 2 runs (4 atoms): 4 s (686 k-points, 5 steps) and 11 s (4,000 k-points, 3 steps) on 4 vCPUs (AMD EPYC).", "revPBE single point with band energies (4 atoms, 864 k-points, bands at 140 k-points): 4 s on 4 vCPUs (AMD EPYC).", "Together these used 1.9 vCPU-minutes."]}}